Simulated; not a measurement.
{"formula": "Sr3Ga2N4", "space_group": "C2/c", "property": "Bader charges", "method": {"name": "r²SCAN, with Bader's analysis of the density", "program": "our DFT code", "known_error": "In our tests on over 100 crystals, our DFT code's and VASP's mean charges of an element differed by 0.01 e in the median, and by about 0.3 e at most, in perchlorates, where our DFT code's match a calculation with all the electrons."}, "notes": ["A Bader charge is not an oxidation state: in a salt it's usually smaller, and in an alloy it also counts how the atoms share the space.", "Our own script averages the atoms' charges, and gives any maximum of the density on a bond between two like atoms of a non-metal or metalloid to those atoms.", "The remaining notes are on the crystal's structure and ground state.", "The gap in r²SCAN is typically 20 to 30% too narrow, by our tests."], "values": {"mean_charges_e": {"Sr": 1.46, "Ga": 1.42, "N": -1.8}, "mean_basin_volumes_Å3": {"Sr": 17.1, "Ga": 10.2, "N": 17.3}}, "structure": {"cell": {"a": 11.239, "b": 8.712, "c": 5.76, "beta": 92.54}, "sites": [["Sr", "4e", 0, 0.1023, 0.25], ["Sr", "8f", 0.121, 0.3637, 0.5571], ["Ga", "8f", 0.2055, 0.1184, 0.9175], ["N", "8f", 0.1245, 0.3171, 0.0195], ["N", "8f", 0.1652, 0.073, 0.5866]], "relaxed_in": "r²SCAN", "starting_structure": "a calculated one from the Alexandria database"}, "ground_state": {"method": "r²SCAN", "program": "our DFT code", "energy_above_hull_meV_per_atom": 12, "magnetic_order": "none"}, "notes_on_the_results": {"notes": ["The remaining notes are on the crystal's structure and ground state.", "The crystal lies 12 meV per atom above another structure of this formula, one from the Materials Project in space group Pnna."]}, "run_times": {"this_property": ["Our DFT code, r²SCAN single point with Bader charges (18 atoms, 147 k-points): 11 s on 16 vCPUs (AMD EPYC)."]}}